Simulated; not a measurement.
{"formula": "MgHf2Co2Ir2Al", "space_group": "P-4m2", "property": "magnetic moments under pressure", "method": {"name": "r²SCAN, from cells of slightly less and more volume with the shape and atoms relaxed, at 0 K", "program": "dft", "known_error": "In our tests of r²SCAN on three strongly magnetic metals, the net moment's fall with pressure was within 12% of the measured one in two of them, but three times too small in YFe₂, and in 29 crystals whose d ln m/d ln V was 1 or more, another meta-GGA found no magnetic order in half, and typically differed by a factor of two in the rest."}, "notes": ["The values leave out spin–orbit coupling.", "The remaining notes are on the crystal's structure and ground state.", "r²SCAN puts the magnetic metals Cr, Fe and Co too low in energy beside many of their compounds, so one that has been made can seem unstable, most of all where that element is among its competing phases.", "r²SCAN can give a metal moments that are too large, or that the real one lacks, and can choose the wrong order."], "values": {"log_moment_slope_with_log_volume": 1.67, "hydrostatic_bulk_modulus_GPa": 176}, "structure": {"cell": {"a": 4.402, "c": 6.227}, "sites": [["Mg", "1a", 0, 0, 0], ["Hf", "1b", 0.5, 0.5, 0], ["Hf", "1d", 0, 0, 0.5], ["Co", "2g", 0, 0.5, 0.2561], ["Ir", "2g", 0, 0.5, 0.7436], ["Al", "1c", 0.5, 0.5, 0.5]], "relaxed_in": "r²SCAN", "starting_structure": "a calculated one from the Open Quantum Materials Database"}, "ground_state": {"method": "r²SCAN", "program": "dft", "energy_above_hull_meV_per_atom": 15, "magnetic_order": "antiferromagnetic"}, "notes_on_the_results": {"notes": ["With 2% less and more volume (steps of 0.02 in ln V), and the shape and atoms relaxed, in the same magnetic order, the pressure changes by +3.68 and −3.37 GPa, which is a bulk modulus of 176 GPa. Each 1% of volume changes a by 0.33% and c by 0.34%.", "The integral of the spin density's size, which is 0.46 μB per atom, changes by −3.38% when squeezed and by +3.29% when stretched, so d ln m/d ln V is 1.67."]}, "run_times": {"this_property": ["r²SCAN relaxation in a fixed cell, 8 runs (16 atoms, 360 k-points, spin-polarised): from 59 s (1 step) to 2.3 min (4 steps) on 16 vCPUs (AMD EPYC), summing to 13 min."]}}